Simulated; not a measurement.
{"formula": "Bi2ZnPdO6", "space_group": "R3", "property": "Seebeck coefficient against doping and temperature", "of": {"carriers": "holes"}, "method": {"name": "Boltzmann equation at a constant relaxation time, on r²SCAN's bands with spin–orbit coupling", "program": "The DFT code and BoltzTraP2 26.3.1", "known_error": "In our tests on 18 doped crystals with gaps under 1 eV in r²SCAN, it missed 76 measured coefficients by 24 μV/K in the median, and nine in ten by under 100."}, "notes": ["BoltzTraP2 interpolated the bands from 349 k-points that symmetry leaves distinct, and misses further points near the edges by about 1 meV.", "Each mass is that of one parabolic band with as many holes and the same conductivity or Seebeck coefficient. Those are of the holes alone, and count the undoped crystal's own among them.", "The values without an axis are for grains of all orientations side by side.", "While one sign of carrier conducts, the coefficient depends on how the relaxation time changes with energy, and not on its length. The second set of values has scattering in proportion to the density of states, which in doped crystals missed measurements by more, nearly always falling short, and sometimes had the wrong sign.", "Doping only moves the Fermi level in the static crystal's bands, which is crude at 10²¹ per cm³. Phonon drag and polarons are left out, and whether the crystal can be so doped or so heated isn't calculated.", "The remaining notes are on the crystal's structure and ground state.", "The gap of an oxide of Zn, Cd, In or tetravalent Sn in r²SCAN is often half the real one."], "caution": "Some of these results are doubtful; see the notes after them.", "values": {"net_doping_per_cm3": [1e+18, 1e+19, 1e+20, 1e+21], "seebeck_coefficient_microvolt_per_K": {"300 K": [720, 523, 330, 160], "600 K": [771, 608, 411, 216], "900 K": [-322, 364, 444, 251]}, "seebeck_coefficient_with_scattering_by_density_of_states_microvolt_per_K": {"300 K": [595, 397, 208, 83], "600 K": [508, 535, 342, 168], "900 K": [-528, -243, 384, 223]}, "seebeck_coefficient_by_axis_microvolt_per_K": {"a": {"300 K": [757, 559, 363, 175], "600 K": [777, 625, 427, 230], "900 K": [-359, 333, 460, 267]}, "c": {"300 K": [692, 495, 304, 144], "600 K": [765, 590, 393, 200], "900 K": [-251, 407, 424, 230]}}, "conductivity_over_relaxation_time_1e18_per_ohm_m_s": {"300 K": [0.01, 0.1, 1.0, 8.9], "600 K": [0.0078, 0.076, 0.76, 7.1], "900 K": [0.08, 0.083, 0.63, 6.0]}, "conductivity_over_relaxation_time_by_axis_1e18_per_ohm_m_s": {"a": {"300 K": [0.0068, 0.068, 0.68, 6.8], "600 K": [0.0062, 0.06, 0.6, 5.8], "900 K": [0.078, 0.073, 0.54, 5.2]}, "c": {"300 K": [0.018, 0.18, 1.7, 13], "600 K": [0.011, 0.11, 1.1, 9.7], "900 K": [0.083, 0.1, 0.82, 7.6]}}, "undoped_seebeck_coefficient_microvolt_per_K": {"600 K": -543, "900 K": -396}, "undoped_seebeck_coefficient_with_scattering_by_density_of_states_microvolt_per_K": {"600 K": -770, "900 K": -526}, "undoped_seebeck_coefficient_by_axis_microvolt_per_K": {"a": {"600 K": -606, "900 K": -424}, "c": {"600 K": -423, "900 K": -342}}, "undoped_conductivity_over_relaxation_time_1e18_per_ohm_m_s": {"600 K": 0.0028, "900 K": 0.091}, "undoped_conductivity_over_relaxation_time_by_axis_1e18_per_ohm_m_s": {"a": {"600 K": 0.0028, "900 K": 0.09}, "c": {"600 K": 0.0029, "900 K": 0.092}}, "undoped_carriers_of_each_sign_per_cm3": {"600 K": 6.3e+16, "900 K": 2.3e+18}, "fermi_level_below_the_valence_band_top_eV": {"300 K": [-0.14, -0.08, -0.02, 0.05], "600 K": [-0.36, -0.24, -0.12, 0.01], "900 K": [-0.51, -0.41, -0.24, -0.05]}, "conductivity_mass_in_electron_masses": {"300 K": [2.7, 2.7, 2.8, 3.2], "600 K": [3.7, 3.7, 3.7, 4.0], "900 K": [4.5, 4.5, 4.5, 4.7]}, "seebeck_mass_in_electron_masses": {"300 K": [5.8, 5.8, 6.0, 6.7], "600 K": [5.7, 5.7, 5.7, 5.5], "900 K": [5.1, 5.1, 5.1, 4.9]}, "highest_power_factor_over_relaxation_time_1e10_W_per_m_K2_s": {"300 K": 23, "600 K": 33, "900 K": 38}, "doping_at_that_power_factor_per_cm3": {"300 K": 1e+21, "600 K": 1e+21, "900 K": 1e+21}, "seebeck_coefficient_at_that_power_factor_microvolt_per_K": {"300 K": 160, "600 K": 216, "900 K": 251}, "gap_of_these_bands_eV": 0.9}, "structure": {"cell": {"a": 5.636, "c": 13.799}, "sites": [["Bi", "3a", 0, 0, 0], ["Bi", "3a", 0, 0, 0.4944], ["Zn", "3a", 0, 0, 0.226], ["Pd", "3a", 0, 0, 0.7133], ["O", "9b", 0.0989, 0.3493, 0.7865], ["O", "9b", 0.103, 0.7406, 0.2877]], "relaxed_in": "r²SCAN", "starting_structure": "a calculated one from the Alexandria database"}, "ground_state": {"method": "r²SCAN", "program": "dft", "energy_above_hull_meV_per_atom": 40, "magnetic_order": "none"}, "notes_on_the_results": {"notes": ["The undoped crystal's own electrons and holes change the coefficient by 10 μV/K or more up to 10¹⁸ per cm³ at 600 K and up to 10¹⁹ at 900 K, and the second set's often at heavier doping and lower temperature too. Those values, of which some even have their sign reversed, hang on the gap, and on giving electrons and holes the same relaxation time. r²SCAN usually makes a gap too narrow. HSE06 gives these bands a gap of 1.74 eV.", "The bands have a gap of 0.90 eV, against a gap of 0.92 eV without spin–orbit coupling.", "Within 0.3 eV of their top, the valence bands have maxima at the zone-boundary point k = (0, 0, 1.5) (one valley), at the zone-boundary point k = (0, 0.5, 1) (3 valleys, 0.04 eV lower) and at a point near k = (0.29, 0.44, 0.24) (6 valleys, in one spin–orbit branch, 0.29 eV lower). Here k is in the reciprocal axes of the conventional cell. Valleys with a barrier of under 15 meV between them count as one. Where the coupling parts the spins, a valley that is named for a point may lie beside it.", "The undoped values hang on the gap, and the coefficient above all on the assumption that electrons and holes have the same relaxation time. At 600 K they hold only for a perfect crystal, since a real one's defects can outnumber so few carriers. At 300 K the gap is too wide for the sums to give them.", "The highest power factor is sought among the dopings of 10¹⁷ to 10²¹ per cm³ that give the coefficient the carriers' own sign, and leave the Fermi level within 0.5 eV of the gap. At 300, 600 and 900 K it is still rising at one of those limits."]}, "run_times": {"this_property": ["r²SCAN+SOC single point with band energies, 3 runs (10 atoms, 4×4×4 k-mesh): from 20 s (bands at 60 k-points) to 74 s (bands at 260 k-points) on 16 vCPUs (Intel Xeon), summing to 2.1 min.", "BoltzTraP2, band interpolation and Boltzmann transport (10 atoms, 12 bands, 349 irreducible k-points): 12 s on 4 vCPUs (AMD EPYC).", "BoltzTraP2, band interpolation and search for valleys (10 atoms, 12 bands, 349 irreducible k-points): 5 s on 4 vCPUs (AMD EPYC).", "Together these used 34 vCPU-minutes."]}}